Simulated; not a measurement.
{"formula": "HfPd7Au4", "space_group": "P-1", "property": "orbital make-up of the electronic states", "method": {"name": "r²SCAN, with Löwdin's projections of the states", "program": "our DFT code", "known_error": "In our tests on 61 crystals, our DFT code and VASP agreed within 0.05 eV on a centre and 1 point on a share nine times in ten, but another choice of orbitals often changes a share by 10 to 60% of itself, and typically moves a centre by 0.1 eV, or by 0.3 for an early metal's d and 0.7 for a metal's p."}, "notes": ["Our DFT code projects the states on free atoms' orbitals, made orthogonal by Löwdin's method, and our own script averages over energy, so counts and shares are approximate.", "A shell's centre is the mean energy of the middle 80% of its filled states, over all its element's atoms, and its marks are the means around their 10% and 90% points. Its count includes its share of the bonds, so a formally empty shell has one too.", "Energies are from the Fermi level, and states are counted down to −12 eV, or −17 for Hf 5d. A shell may have gaps between its marks, so its centre is a mean and needn't be a level. Weight in a distant band can pull a mark far out, and the centre too.", "Densities of states are of both spins, and are converged to about 5%, except beside narrow peaks and in dips. Those at the Fermi level are averaged over about 0.1 eV, so beside a steep edge they take in its tail.", "The rest of the states lies in shells that aren't named, such as most elements' outer s, or in no orbital, as between the atoms. Most metals' empty p shells aren't projected on, so their neighbours' counts and shares take in part of that weight.", "These states are calculated without spin–orbit coupling, which would split Au 5d and Hf 5d."], "values": {"filled_shells": {"Hf 5d": {"electrons_per_atom": 2.6, "centre_eV": -3.56, "lower_mark_eV": -5.6, "upper_mark_eV": -1.2}, "Pd 4d": {"electrons_per_atom": 9.4, "centre_eV": -2.65, "lower_mark_eV": -5.0, "upper_mark_eV": -0.9}, "Au 5d": {"electrons_per_atom": 9.7, "centre_eV": -4.41, "lower_mark_eV": -6.0, "upper_mark_eV": -1.9}}, "states_at_the_fermi_level_per_eV_per_atom": 0.35, "mean_states_per_eV_per_atom_in_ranges_from_the_fermi_level": {"−1.5 to 0 eV": 1.07, "−0.3 to 0 eV": 0.33, "0 to 0.3 eV": 0.39, "0 to 1.5 eV": 0.38}, "shares_at_the_fermi_level_percent": {"Pd 4d": 44, "Au 5d": 10, "Hf 5d": 9, "the rest": 37}, "states_at_the_fermi_level_per_eV_per_atom_of_its_element": {"Hf 5d": 0.4, "Pd 4d": 0.27, "Au 5d": 0.11}}, "structure": {"cell": {"a": 4.893, "b": 5.694, "c": 7.509, "alpha": 101.85, "beta": 109, "gamma": 90.47}, "sites": [["Hf", "1a", 0, 0, 0], ["Pd", "1c", 0, 0.5, 0], ["Pd", "2i", 0.003, 0.6762, 0.6766], ["Pd", "2i", 0.4926, 0.0786, 0.3261], ["Pd", "2i", 0.4972, 0.2484, 0.0006], ["Au", "2i", 0.0018, 0.171, 0.6665], ["Au", "2i", 0.5005, 0.4213, 0.668]], "relaxed_in": "r²SCAN", "starting_structure": "a calculated one from the Alexandria database"}, "ground_state": {"method": "r²SCAN", "program": "our DFT code", "energy_above_hull_meV_per_atom": 19, "magnetic_order": "none"}, "notes_on_the_results": {"notes": ["Within 1.5 eV of the Fermi level the density of states, per eV and atom and averaged over about 0.1 eV, is highest (1.75) at −0.90 eV. Within 1.5 eV of the Fermi level it is lowest (0.33) at −0.15 eV."]}, "run_times": {"this_property": ["Our DFT code, r²SCAN single point with density of states (12 atoms, 280 k-points, 1,680-point k-mesh for the density of states): 2.2 min on 16 vCPUs (AMD EPYC)."]}}